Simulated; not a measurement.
{"formula": "Sc6HfAl", "space_group": "P4/mmm", "property": "Bader charges", "method": {"name": "r²SCAN, with Bader's analysis of the density", "program": "our DFT code", "known_error": "In our tests on over 100 crystals, our DFT code's and VASP's mean charges of an element differed by 0.01 e in the median, and by about 0.3 e at most, in perchlorates, where our DFT code's match a calculation with all the electrons."}, "notes": ["Sites are numbered by element in the order of the structure's list, and are given only where an element's atoms differ by 0.05 e or more.", "A Bader charge is not an oxidation state: in a salt it's usually smaller, and in an alloy it also counts how the atoms share the space.", "Our own script averages the atoms' charges, and gives any maximum of the density on a bond between two like atoms of a non-metal or metalloid to those atoms.", "Electrons between the atoms, as in an electride, count as an atom's unless the density has a maximum there.", "The values leave out spin–orbit coupling."], "caution": "The crystal's structure or ground state is in some doubt; see the notes after the results.", "values": {"mean_charges_e": {"Sc": 0.9, "Hf": -2.75, "Al": -2.18}, "charges_of_unlike_sites_e": {"Sc1": 0.87, "Sc2": 0.92}, "mean_basin_volumes_Å3": {"Sc": 16.5, "Hf": 44.4, "Al": 37.9}, "electrons_outside_the_atoms_per_formula_unit": 0.48}, "structure": {"cell": {"a": 6.374, "c": 4.555}, "sites": [["Sc", "2e", 0, 0.5, 0.5], ["Sc", "4j", 0.247, 0.247, 0], ["Hf", "1b", 0, 0, 0.5], ["Al", "1d", 0.5, 0.5, 0.5]], "relaxed_in": "r²SCAN", "starting_structure": "a calculated one from the Alexandria database"}, "ground_state": {"method": "r²SCAN", "program": "our DFT code", "energy_above_hull_meV_per_atom": 112, "magnetic_order": "antiferromagnetic", "kind_of_order_is_decided_in_this_method": false}, "notes_on_the_results": {"notes": ["The density has maxima away from the nuclei, whose 0.48 electrons per formula unit belong to no atom.", "The basins leave out 2% of the cell, where the density is under 0.001 electrons per bohr³ or belongs to no atom.", "The remaining notes are on the crystal's structure and ground state.", "The magnetic order is undecided, since the lowest states are too close to rank with confidence. DFT often gives a metal weak moments that the real one lacks, so this one's may not be real.", "In its magnetic order, a distortion strains the crystal by up to 0.3%, which is averaged out in the structure that is given."]}, "run_times": {"this_property": ["Our DFT code, r²SCAN single point with Bader charges (16 atoms, 256 k-points, spin-polarised): 2.8 min on 16 vCPUs (Intel Xeon)."]}}